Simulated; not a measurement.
{"formula": "GdPt2", "space_group": "Fd-3m", "property": "relaxed structure and ground state", "method": {"name": "r²SCAN", "program": "ABINIT 10.8.3", "in_general": "The crystal is relaxed with density functional theory in ABINIT, a plane-wave PAW code, using r²SCAN, a meta-GGA functional, with spin. DFT starts from a learned potential's guess (PET-MAD or PET-OMat) where that lies near the starting structure, and from the starting structure too where the guess goes far. A few collinear magnetic orders are tried wherever a moment survives, and the relaxation keeps the starting symmetry unless such an order lowers it. All this is at 0 K, for perfectly ordered crystals, without zero-point energy, spin–orbit coupling, a Hubbard U or long-range dispersion forces. ABINIT's PAW files are the JTH set, which was made with PBE."}, "caution": "Some of these results are doubtful; see the notes after them.", "structure": {"origin_choice": 2, "cell": {"a": 7.697}, "sites": [["Gd", "8a", 0.125, 0.125, 0.125], ["Pt", "16d", 0.5, 0.5, 0.5]], "relaxed_in": "r²SCAN", "starting_structure": "a measured one from the Crystallography Open Database", "before_relaxation": {"space_group": "Fd-3m", "origin_choice": 2, "cell": {"a": 7.634}, "sites": [["Gd", "8a", 0.125, 0.125, 0.125], ["Pt", "16d", 0.5, 0.5, 0.5]]}}, "values": {"volume_Å3_per_atom": 19.0, "density_g_per_cm3": 15.95, "formation_energy_eV_per_atom": -1.131, "band_gap_eV": 0.0, "magnetic_order": "ferromagnetic", "net_spin_moment_μB_per_formula_unit": 7.15, "largest_atomic_spin_moment_μB": 7.12}, "measured": ["Measured at an unlisted temperature: a = 7.634 Å (Journal of Physics F 6, 1125, 1976; COD 1522996). The relaxed volume is 2.5% larger."], "notes_on_the_results": {"notes": ["Relaxed GdPt₂: space group Fd-3m, 6 atoms in the primitive cell, 19.00 Å³ per atom, 15.95 g/cm³", "Neighbours: Gd has 12 Pt at 3.19 Å and 4 Gd at 3.33 Å. Pt has 6 Pt at 2.72 Å and 6 Gd at 3.19 Å [icosahedron].", "Formation energy: −1.131 eV per atom, from ferromagnetic hcp Gd (space group P6_3/mmc) and fcc Pt (space group Fm-3m).", "Magnetism: undecided, since the lowest states are too close to rank with confidence. One has opposed spins and no net moment, and the results here are for another, which is ferromagnetic, with a net moment of 7.15 μB per formula unit (μ₀M = 1.463 T). The moments within atomic spheres, whose radii are about 0.4 of each atom's shortest bond and so grow with it, are Gd 7.12, Pt −0.06 μB.", "This is the lowest state found from five collinear starts. On the structure relaxed from parallel spins, rougher runs with fewer k-points give the states these energies in meV per Gd, by the share of Gd–Gd pairs that are opposed: 3/4 at 3.33 Å, 0.0; parallel, 0; 1/4 at 3.33 Å, +2.7; half at 3.33 Å, +3.5; all at 3.33 Å, +11.2. With the full k-points, and relaxed only where that promised a gain, the best other state lies 4.8 meV per Gd higher.", "Band gap (r²SCAN): none, so it is a metal. The density of states at the Fermi level, averaged over about 0.1 eV, is 0.49 per eV per atom. Its spin polarisation is 16%, in favour of the majority spin."]}, "run_times": {"this_calculation": ["ABINIT, r²SCAN single point, 9 runs (spin-polarised): from 1.8 min (6 atoms, 4×4×4 k-mesh, light settings) to 69 min (12 atoms, 256 k-points) on 16 vCPUs, summing to 2.5 h.", "The learned potential PET-OMat, finite-difference Hessian to precondition DFT's relaxation (6 atoms): 10 s on 4 vCPUs (AMD EPYC).", "ABINIT, r²SCAN relaxation (6 atoms, 6×6×6 k-mesh, spin-polarised, 2 steps): 6.6 min on 16 vCPUs (Intel Xeon).", "ABINIT, r²SCAN single point with band energies (6 atoms, 8×8×8 k-mesh, bands at 45 k-points, spin-polarised): 6.0 min on 16 vCPUs (Intel Xeon).", "Together these used 44 vCPU-hours."]}}